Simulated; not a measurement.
{"material": "amorphous Si₆₈Y₃₂ oxide", "family": "silicate glasses and oxynitrides", "design": {"base": "Si", "second": "Y", "second_percent": 32, "third": null, "third_percent": 0, "fourth": null, "fourth_percent": 0, "nitrogen": 0}, "nominal_atomic_percent": {"O": 64.79, "Si": 23.94, "Y": 11.27}, "method": "One cell of this glass, which learned potentials quenched from the melt and DFT then relaxed. One cell's values scatter about the glass's. Springs kept the hot anions from pairing. So fast a quench leaves more disorder than a real glass has, and the composition may really crystallise or unmix. VASP then calculated the cells in r²SCAN+rVV10 at one k-point, without spin. A cell counts as relaxed if no force is over 0.15 eV/Å. A learned potential proposes how the ions follow a strain or a field, and directions in which it slides are pinned. That can leave one cell's modulus a fifth too high. The moduli are Voigt's averages, an upper bound. Neighbours are counted within 1.32 times the cation's usual distance to its three nearest anions, and their means are over the cations. The mean bond length averages each kind of bond's median. The formation energy is from the elements' crystals and molecules, whose runs had their own cutoff and k-meshes, with no correction. The electrons' responses are plain r²SCAN's. The spectrum is of independent electrons on a finer mesh, with the empty bands raised by HSE06's shift. Tauc's line is fitted where α is 30,000 to 200,000 per cm, and no gap is given where it ends well below the cells' lowest transitions. The index is at 633 nm, from ε∞ in a finite field, with that spectrum's dispersion.", "check_against_measurements": {"summary": "Against measurements on dense films and bulk glasses of oxides and oxynitrides, this method's mean error, and its root-mean-square error in a change, were: density 1% low and 5% (45 cases); Young's modulus 18% low and 21% (29 cases); index 1% high and 3% (34 cases); dielectric constant κ 3% low and 37% (76 cases); Tauc gap 13% low and 23% (31 cases, and 1 with no value). Over amorphous materials of all sorts, they were 1% high and 2% for 50 bond lengths, and 1% high and 13% for 53 coordination numbers. No formation energy or thermal conductivity was compared.", "properties": {"density": {"bar": "met", "least_change_taken_as_resolved": "12%"}, "Young's modulus": {"bar": "missed, with an error in a change of 21% (23% among films), against a bar of 11% and 64% for predicting no change", "least_change_taken_as_resolved": "26%"}, "refractive index": {"bar": "missed, with an error in a change of 4.1% among films, against a bar of 3.5% and 19% for predicting no change", "least_change_taken_as_resolved": "7%"}, "dielectric constant κ": {"bar": "missed, with an error in a change of 37% (45% among films), against a bar of 15% and 90% for predicting no change", "least_change_taken_as_resolved": "57%"}, "Tauc gap": {"bar": "missed, with an error in a change of 23%, against a bar of 9% and 39% for predicting no change", "least_change_taken_as_resolved": "26%"}, "mean bond length": {"bar": "missed, with an error in a change of 2.7% among films, against a bar of 2% and 22% for predicting no change", "least_change_taken_as_resolved": "4%"}, "mean coordination number": {"bar": "missed, with an error in a change of 13% (15% among films), against a bar of 10% and 69% for predicting no change", "least_change_taken_as_resolved": "17%"}}}, "atoms_in_the_cell": {"O": 66, "Si": 24, "Y": 12}, "density_g_per_cm3": 3.478, "youngs_modulus_gpa": 79.369, "mean_coordination": 4.833, "mean_bond_length_angstrom": 1.935, "formation_energy_ev_per_atom": -3.243, "bulk_modulus_gpa": 60.676, "shear_modulus_gpa": 30.956, "failures": [], "structure_from_the_learned_potential": {"cubic_cell_side_angstrom": 11.02, "positions_angstrom": {"O": [[7.555, 5.886, 0.283], [1.275, 8.626, 10.458], [7.074, 2.695, 2.52], [8.986, 3.212, 10.843], [2.834, 2.608, 1.165], [1.908, 8.16, 3.314], [2.302, 8.232, 5.939], [6.409, 2.817, 5.21], [4.471, 8.837, 6.827], [6.404, 3.152, 10.222], [7.428, 0.978, 10.991], [2.429, 7.779, 8.486], [8.836, 6.913, 4.932], [9.17, 7.959, 2.549], [3.396, 10.094, 9.71], [3.807, 2.763, 3.547], [5.776, 5.583, 9.324], [0.304, 3.582, 1.85], [7.561, 0.467, 6.786], [9.145, 0.413, 1.859], [7.738, 0.707, 4.228], [5.875, 9.813, 10.285], [1.369, 0.286, 10.862], [10.004, 0.044, 7.555], [3.896, 3.861, 9.827], [1.974, 4.593, 3.677], [1.962, 5.703, 0.532], [8.217, 10.041, 8.831], [0.807, 2.034, 6.254], [7.236, 7.736, 9.549], [5.476, 4.807, 1.499], [3.861, 6.211, 7.236], [0.424, 9.217, 7.782], [11.004, 3.902, 5.041], [9.113, 8.432, 7.045], [3.159, 10.987, 5.927], [0.124, 9.156, 4.893], [0.731, 6.468, 5.043], [0.425, 6.485, 9.043], [8.34, 5.433, 8.775], [10.278, 5.585, 3.187], [5.504, 3.579, 7.705], [5.199, 0.601, 8.397], [6.765, 7.158, 6.404], [9.358, 2.412, 6.573], [8.206, 9.473, 0.346], [4.32, 9.206, 4.087], [5.974, 7.428, 1.806], [2.824, 9.529, 1.259], [9.0, 2.937, 4.106], [10.093, 8.534, 9.497], [1.834, 10.95, 3.265], [8.369, 1.973, 8.764], [0.949, 3.749, 10.297], [0.19, 9.423, 1.868], [10.604, 0.97, 4.53], [6.535, 10.644, 2.034], [4.508, 5.233, 4.532], [5.566, 10.868, 5.518], [3.04, 3.487, 5.88], [7.806, 9.346, 5.062], [4.506, 1.049, 10.922], [7.774, 5.657, 2.76], [1.223, 4.26, 7.774], [2.738, 2.024, 7.914], [10.353, 5.514, 0.431]], "Si": [[0.778, 8.082, 8.939], [7.157, 10.803, 5.407], [1.227, 7.973, 4.773], [10.279, 2.435, 5.227], [7.435, 2.357, 4.065], [8.065, 7.917, 5.959], [2.185, 9.954, 10.776], [4.251, 9.845, 5.537], [7.825, 10.936, 1.133], [3.326, 7.717, 7.123], [6.535, 5.969, 1.596], [1.875, 3.029, 6.986], [0.761, 4.655, 0.658], [7.368, 9.271, 9.95], [9.678, 9.465, 8.173], [1.674, 9.565, 2.489], [5.384, 3.988, 9.253], [7.817, 2.322, 10.221], [0.508, 5.133, 4.188], [7.269, 6.143, 9.705], [8.819, 1.18, 7.465], [3.424, 4.107, 4.369], [8.974, 6.616, 3.375], [4.814, 10.963, 9.78]], "Y": [[2.491, 5.545, 9.35], [4.724, 1.718, 6.679], [9.075, 3.839, 1.893], [0.997, 10.817, 6.149], [9.684, 10.182, 3.465], [2.487, 2.024, 10.172], [1.752, 2.097, 2.792], [10.255, 4.602, 9.123], [5.674, 5.326, 6.301], [10.258, 7.906, 0.573], [4.989, 9.219, 2.089], [4.999, 2.744, 1.461]]}}, "structure_relaxed_by_dft": {"cubic_cell_side_angstrom": 11.012, "positions_angstrom": {"O": [[7.549, 5.842, 0.323], [1.291, 8.574, 10.475], [7.064, 2.709, 2.504], [9.003, 3.217, 10.852], [2.786, 2.527, 1.18], [1.863, 8.133, 3.325], [2.255, 8.169, 5.941], [6.379, 2.813, 5.21], [4.442, 8.806, 6.794], [6.408, 3.16, 10.241], [7.444, 0.98, 10.966], [2.429, 7.756, 8.485], [8.804, 6.894, 4.957], [9.12, 7.95, 2.561], [3.431, 10.015, 9.75], [3.823, 2.807, 3.516], [5.763, 5.594, 9.356], [0.335, 3.638, 1.858], [7.624, 0.54, 6.745], [9.148, 0.455, 1.88], [7.669, 0.699, 4.191], [5.899, 9.799, 10.29], [1.339, 0.256, 10.744], [10.025, 0.091, 7.589], [3.895, 3.849, 9.869], [2.082, 4.74, 3.586], [1.996, 5.696, 0.49], [8.215, 10.036, 8.811], [0.845, 2.004, 6.176], [7.278, 7.721, 9.596], [5.433, 4.814, 1.522], [3.852, 6.174, 7.23], [0.448, 9.239, 7.797], [0.15, 3.708, 4.721], [9.153, 8.44, 7.043], [3.148, 10.986, 5.931], [0.06, 9.08, 4.896], [0.686, 6.384, 5.039], [0.408, 6.473, 9.001], [8.316, 5.399, 8.793], [10.246, 5.592, 3.168], [5.501, 3.582, 7.731], [5.185, 0.577, 8.393], [6.776, 7.169, 6.487], [9.449, 2.509, 6.615], [8.246, 9.497, 0.347], [4.294, 9.253, 4.058], [5.998, 7.439, 1.82], [2.776, 9.577, 1.302], [8.969, 2.925, 4.144], [10.1, 8.546, 9.499], [1.73, 10.943, 3.346], [8.365, 2.03, 8.749], [0.94, 3.757, 10.267], [0.158, 9.41, 1.874], [10.464, 0.866, 4.62], [6.545, 10.631, 2.024], [4.596, 5.259, 4.532], [5.572, 10.846, 5.582], [3.03, 3.534, 5.82], [7.793, 9.341, 5.091], [4.497, 1.027, 10.924], [7.739, 5.637, 2.802], [1.165, 4.241, 7.697], [2.761, 2.082, 7.889], [10.356, 5.537, 0.422]], "Si": [[0.778, 8.074, 8.943], [7.156, 10.811, 5.414], [1.172, 7.904, 4.783], [10.281, 2.396, 5.199], [7.4, 2.354, 4.053], [8.069, 7.92, 5.996], [2.174, 9.923, 10.774], [4.243, 9.851, 5.531], [7.84, 10.956, 1.135], [3.309, 7.683, 7.11], [6.515, 5.956, 1.63], [1.879, 3.034, 6.919], [0.768, 4.681, 0.634], [7.395, 9.268, 9.956], [9.698, 9.49, 8.175], [1.628, 9.562, 2.53], [5.378, 3.995, 9.281], [7.826, 2.339, 10.223], [0.555, 5.106, 4.063], [7.267, 6.127, 9.74], [8.863, 1.249, 7.461], [3.474, 4.172, 4.327], [8.939, 6.608, 3.395], [4.817, 10.933, 9.785]], "Y": [[2.477, 5.523, 9.304], [4.729, 1.735, 6.688], [9.074, 3.848, 1.894], [0.982, 10.773, 6.092], [9.629, 10.138, 3.461], [2.459, 2.017, 10.154], [1.743, 2.135, 2.858], [10.246, 4.579, 9.059], [5.711, 5.322, 6.324], [10.216, 7.895, 0.579], [4.986, 9.219, 2.059], [4.969, 2.752, 1.444]]}}, "run_times": ["melt and quench on the learned potential PET-MAD-S 1.6 (with VASP's single points, to correct its pressure), 6 runs (97 to 102 atoms): 3,666 to 7,228 s each on 4 vCPUs (AMD EPYC, Intel Xeon).", "r²SCAN+rVV10 relaxation in VASP, 6 runs (97 to 102 atoms): 243 to 2,048 s each on 16 vCPUs (AMD EPYC, Intel Xeon).", "r²SCAN response to a field in VASP, 4 runs (97 to 102 atoms): 896 to 2,224 s each on 16 vCPUs (AMD EPYC, Intel Xeon).", "r²SCAN+rVV10 force constants in VASP, 4 runs (97 to 102 atoms): 559 to 760 s each on 16 vCPUs (AMD EPYC).", "r²SCAN+rVV10 elastic constants in VASP, 6 runs (97 to 102 atoms): 883 to 1,367 s each on 16 vCPUs (AMD EPYC).", "HSE06 levels in VASP, 4 runs (97 to 102 atoms): 172 to 280 s each on 16 vCPUs (AMD EPYC, Intel Xeon).", "r²SCAN optical spectrum in VASP, 4 runs (97 to 102 atoms): 675 to 1,280 s each on 16 vCPUs (AMD EPYC).", "r²SCAN response to a field in VASP (again, by damped steps, as the Born charges had missed their sum rule), 2 runs (97 to 102 atoms): 2,403 to 3,181 s each on 16 vCPUs (AMD EPYC)."]}